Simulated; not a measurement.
{"formula": "Li2PbCuF8", "space_group": "Cmmm", "property": "magnetic ground state among collinear orders", "method": {"name": "r²SCAN", "program": "dft", "known_error": "On insulators without a U in our tests, it told rightly whether a magnet has a net moment or is an antiferromagnet in 124 of 135, missed measured ordered moments by 0.4 μB on average, and gave an order to 9 of 22 that really have none. Its competing phases and elements may have used any of our builds. Put on one zero, their energies agreed within 0.13 meV per atom in nine of ten, but about one magnetic run in fifty ended in another state."}, "notes": ["The moments are spins alone, and a site's is that within a sphere whose radius is about 0.4 of its atom's shortest bond.", "A label such as F2 counts that element's sites, in the structure's order.", "The values with spin–orbit coupling rest on a further run, with no atom moved and the spins started along c. All the others leave it out."], "caution": "Some of these results are doubtful; see the notes after them.", "structure": {"cell": {"a": 6.485, "b": 6.663, "c": 6.541}, "sites": [["Li", "4k", 0, 0, 0.2838], ["Pb", "2b", 0.5, 0, 0], ["Cu", "2c", 0.5, 0, 0.5], ["F", "4g", 0.1866, 0, 0], ["F", "4h", 0.2132, 0, 0.5], ["F", "8n", 0, 0.2974, 0.2462]], "relaxed_in": "r²SCAN", "starting_structure": "a calculated one from the Alexandria database"}, "values": {"magnetic_order": "antiferromagnetic", "kind_of_order_is_decided_in_this_method": true, "net_moment_μB_per_formula_unit": 0.0, "site_moments_μB": {"Cu": [0.76, -0.76], "F2": [0.06, -0.06]}, "with_spin_orbit": {"sizes_of_spin_moments_μB": {"Cu": 0.76}}, "without_it_on_the_same_k_points": {"sizes_of_spin_moments_μB": {"Cu": 0.76}}, "list_of_orders": [{"order": "the ground state's order (spins opposed in half of the Cu–Cu pairs at 4.65 Å and all at 6.54 Å)", "energy_meV_per_magnetic_atom": -1.6}, {"order": "spins opposed in half of the Cu–Cu pairs at 4.65 Å and none at 6.54 Å", "energy_meV_per_magnetic_atom": -1.5}, {"order": "spins opposed in none of the Cu–Cu pairs at 4.65 Å and all at 6.54 Å", "energy_meV_per_magnetic_atom": -0.1}, {"order": "spins opposed in all of the Cu–Cu pairs at 4.65 Å and all at 6.54 Å", "energy_meV_per_magnetic_atom": 0.0}, {"order": "parallel spins", "energy_meV_per_magnetic_atom": 0}]}, "ground_state": {"method": "r²SCAN", "program": "dft", "energy_above_hull_meV_per_atom": 52}, "notes_on_the_results": {"notes": ["By their coarse meshes of k-points, the list's energies can be several meV off.", "The crystal's relaxation began in space group C2/m with 12 atoms in the primitive cell, and ended within 0.03 Å of the higher symmetry of space group Cmmm.", "Spins are opposed in half of the Cu–Cu pairs at 4.65 Å and in all at 6.48 Å. The spins form alternating (111) layers, 3.8 Å apart.", "This is the lowest state found from seven collinear starts. The list's distances and energies, per Cu, are from rougher runs with fewer k-points, on the structure relaxed from parallel spins. With the two compared states relaxed and with the full k-points, this state lies 1.6 meV per Cu below parallel spins. The list leaves out further states, from +0.1 up.", "Without a U, the gap in r²SCAN of a compound with moments on an open d shell can be several times too narrow."]}}